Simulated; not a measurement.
{"formula": "LaAg3Ti4O12", "space_group": "Im-3", "property": "electric field gradients and quadrupole couplings", "method": {"name": "r²SCAN", "program": "dft", "known_error": "In our tests on 74 crystals, none a known magnet or with a U, 83 quadrupole couplings lay typically 10% from the measured ones, but small ones can be far off, and in four salts with nearly degenerate d orbitals Fe's Mössbauer splittings were mostly 1.6 to 3 times too large."}, "notes": ["The gradients are for atoms at rest. Vzz is the tensor's principal value of largest size. A coupling is the size of eQVzz/h, for the isotope's tabulated quadrupole moment Q (Stone, IAEA, INDC(NDS)-0833, 2021).", "The gradients are those of the magnetic state, whose order, uneven filling of the orbitals or slight distortion can give a site a gradient or an asymmetry that the structure's symmetry forbids. Where it makes a site's atoms differ, the largest is given. An NQR line leaves out the hyperfine field of that order, which would split it.", "The remaining notes are on the crystal's structure and ground state.", "Without a U, r²SCAN can turn an insulating oxide or halide with moments into a metal.", "r²SCAN can give a metal moments that are too large, or that the real one lacks, and can choose the wrong order."], "caution": "Some of these results are doubtful; see the notes after them.", "structure": {"cell": {"a": 7.649}, "sites": [["Ag", "6b", 0, 0.5, 0.5], ["La", "2a", 0, 0, 0], ["Ti", "8c", 0.25, 0.25, 0.25], ["O", "24g", 0, 0.1962, 0.2833]], "relaxed_in": "r²SCAN", "starting_structure": "a calculated one from the Open Quantum Materials Database"}, "values": {"sites": {"Ag": {"Vzz_1e21_V_per_m2": 1.77, "asymmetry": 0.79}, "La": {"Vzz_1e21_V_per_m2": 0.0}, "Ti": {"Vzz_1e21_V_per_m2": -1.7, "asymmetry": 0.0, "Vzz_axis": "along ⟨111⟩", "isotope": "49Ti", "quadrupole_coupling_size_MHz": 10.2, "highest_NQR_line_MHz": 2.18}, "O": {"Vzz_1e21_V_per_m2": 2.91, "asymmetry": 0.91, "isotope": "17O", "quadrupole_coupling_size_MHz": 1.8, "highest_NQR_line_MHz": 0.483}}}, "ground_state": {"method": "r²SCAN", "program": "dft", "energy_above_hull_meV_per_atom": 22, "magnetic_order": "ferromagnetic"}, "notes_on_the_results": {"notes": ["Among the atoms of Ti, Vzz lies along 4 different directions.", "At Ag and O, a coarser mesh of k-points may change the gradient by up to a quarter, or by 0.04 × 10²¹ V/m² where it is small.", "Where the asymmetry is near 1, Vzz's sign and axis say little.", "The remaining notes are on the crystal's structure and ground state.", "The ground state's Fermi level lies about 0.4 eV below a gap of about 0.8 eV, with 2 holes between them for every 20 atoms."]}, "run_times": {"this_property": ["r²SCAN single point with electric field gradients, 2 runs (20 atoms, spin-polarised): 19 s (8×8×8 k-mesh) and 23 s (864 k-points) on 16 vCPUs (AMD EPYC)."]}}